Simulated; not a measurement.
{"formula": "CaI2", "space_group": "P-3m1", "property": "spin–orbit splittings at the band edges", "method": {"name": "r²SCAN with spin–orbit coupling", "program": "dft", "known_error": "In our tests on 11 semiconductors with no atom heavier than tellurium, r²SCAN's split-off energies were typically 5% under the measured ones (in Carrier and Wei, arXiv:cond-mat/0403409), while its gaps are usually too narrow, and its spin splittings have had only one test against measurement (Sakano et al., arXiv:1205.3005)."}, "notes": ["The bands, and so the gap, were made self-consistent with spin–orbit coupling, with no atom moved.", "The crystal has an inversion, which with time reversal keeps every level twofold, so no band's spins are split.", "The remaining notes are on the crystal's structure and ground state.", "The gap of a halide in r²SCAN+rVV10 is typically 25 to 35% too narrow, by our tests.", "With spin–orbit coupling a gap in r²SCAN+rVV10 is usually too narrow, so it needn't be nearer the real one than the gap without."], "caution": "The crystal's structure or ground state is in some doubt; see the notes after the results.", "structure": {"cell": {"a": 4.468, "c": 6.975}, "sites": [["Ca", "1a", 0, 0, 0], ["I", "2d", "1/3", "2/3", 0.254]], "relaxed_in": "r²SCAN+rVV10", "starting_structure": "a calculated one from the Materials Project"}, "values": {"r²SCAN_gap_without_the_coupling_eV": 3.94, "r²SCAN_gap_with_the_coupling_eV": 3.66, "valence_top_at": "Γ", "conduction_bottom_at": "M", "valence_spin_splitting_meV": 0, "valence_spin_splitting_coefficient_α_eV_Å": 0, "conduction_spin_splitting_meV": 0, "conduction_spin_splitting_coefficient_α_eV_Å": 0}, "measured": ["Measured: band gap 6.0 eV."], "ground_state": {"method": "r²SCAN+rVV10", "program": "dft", "energy_above_hull_meV_per_atom": 0, "magnetic_order": "none"}, "notes_on_the_results": {"notes": ["Without the coupling, the valence edge at Γ has three levels within 235 meV. With it, the second pair of levels there lies 173 meV lower than the first, and the third 1000 meV lower. The closest fit to one threefold level has a split-off energy of 894 meV. That doesn't count as a value, since without the coupling another level lies 847 meV lower, and the coupling here may be strong enough to mingle the two.", "Without the coupling, the conduction edge isn't a threefold level that lies clear of the other bands, so it gets no split-off energy.", "The remaining notes are on the crystal's structure and ground state.", "Learned potentials relaxed some other structures of this formula and put them higher, and DFT didn't calculate them, so one may still be lower."]}, "run_times": {"this_property": ["r²SCAN single point, 2 runs (3 atoms): 6 s (100 k-points) and 8 s (450 k-points) on 4 vCPUs (Intel Xeon).", "r²SCAN single point with band energies, 2 runs (3 atoms, 100 k-points): 7 s (bands at 34 k-points) and 9 s (bands at 69 k-points) on 4 vCPUs.", "r²SCAN+SOC single point with band energies (3 atoms, 100 k-points, with a search for the band edges over many further k-points): 6 s on 16 vCPUs (AMD EPYC).", "Together these used 3.6 vCPU-minutes."]}}